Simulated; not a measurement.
{"material": "amorphous SiO₂/largely crystalline HfO₂ with an oxide layer of 75% Li and 25% Sc", "family": "dipole layers between amorphous silica and largely crystalline hafnia", "design": {"dopant": "Li", "codopant": "Sc", "share": 25}, "added_cations_1e14_per_cm2": {"Li": 5.44, "Sc": 1.81}, "method": "Learned potentials made this structure. NEP89 quenched the two films, and PET-MAD relaxed them, and then, with every mass set to 25 u, melted the middle of the stack at 5000 K, held it at 3200 K for 4.5 ps, cooled it to 1400 K in 9 ps and then to 100 K, and relaxed it. r²SCAN at 500 eV (PAW, Γ point, dipole correction) then relaxed it for up to 12 steps, towards 0.12 eV/Å. Atoms tagged 0 stayed where the potentials put them, and those tagged 2 moved as one body. The undoped stacks' and crystalline oxides' values were calculated beforehand in the DFT code, with the same PAW files. A threshold shift is the vacuum step of a blank, which is the same stack with a layer of HfO₂, less this stack's.", "check_against_measurements": "This method missed its check: for six elements, differences between mean shifts were 0.32 V off, where 0.25 was allowed and predicting no change gives 0.44. That supports a large change's direction, and not its size. The other quantities are unchecked. No measured shift was compared for Li. Measured with Sc alone, in other stacks: −0.05 V for a whole film of its oxide, with fixed charge taken out (Adachi et al., ECS Transactions 11(4), 157, 2007).", "limits": "There is no silicon channel, gate metal or fixed charge, and the layer was put at the interface by hand. The potentials have no explicit long-range electrostatics. PET-MAD's energies favour large dipoles more than r²SCAN's do, so it probably exaggerates differences between layers. The slab's free faces can set its gap. The melt's height is fixed by an assumed volume for each oxide, which the added thickness mostly repeats.", "note": "This is one small glass. Its step scatters from glass to glass by 0.6 to 1.2 V, depending on the layer, so only the mean of many is a prediction. A state's shares are as the DFT code divides it among the atoms, and another division would give other shares.", "zero_of_the_shifts": "The blank only adds HfO₂ to HfO₂, which should shift nothing, yet its vacuum step lies 0.26 ± 0.05 V from that of the stack with no layer, for an unknown cause. So the zero of these shifts is unsure by about that much, and those from the blank were mostly more negative than the measured ones.", "threshold_shift_of_all_cells_V": {"mean": -0.676, "standard_error": 0.066, "cells": 127, "mean_from_the_stack_with_no_layer": -0.414}, "r2SCAN": {"vacuum_step_hafnia_less_silica_eV": -1.492, "slab_gap_eV": 4.461, "highest_filled_state_shares": {"O": 0.93, "Si": 0.02, "Hf": 0.02, "Sc": 0.0, "Li": 0.02}, "lowest_empty_state_shares": {"O": 0.4, "Si": 0.0, "Hf": 0.6, "Sc": 0.0, "Li": 0.0}, "threshold_shift_V": 0.11, "largest_force_left_eV_per_angstrom": 0.101, "dopants": {"Li": {"effective_coordination_number": 3.01, "oxygen_bond_angstrom": 1.957, "share_of_its_oxygens_on_Si": 0.41, "share_of_its_oxygens_on_Hf": 0.71}, "Sc": {"effective_coordination_number": 4.79, "oxygen_bond_angstrom": 2.051, "share_of_its_oxygens_on_Si": 0.3, "share_of_its_oxygens_on_Hf": 0.7}}, "Si_O_Si_bridges": 44, "oxygens_on_one_Si": 8, "O_O_bonds": 0}, "structure_from_the_learned_potentials": {"cell_angstrom": [10.5, 10.5, 28.0], "elements": "O O O O O O O O Si O Si O O O Si O Si O O Si O Si O O Si Si Si O O O Si O O O Si O Si O O O Si O O O O O O O O Si Si Si Si O Si O O O O Si O O Si O Si O Si O O O Si Si Hf O O Hf Hf O O O O Hf O O O O O Hf O Hf O O O O Hf O O Hf O Hf O Hf O O O O O O Hf O O O O Hf Hf Hf O Hf O O Hf O O O Hf O Hf O O O Hf Hf O O Hf O Hf O O O Hf O Hf O Sc O O Li Li Li Li O O Li O Li O Sc", "tags": "00101010110110110010100000011110010101010110100010100010111100111010101121212222121221211112112121121212221122221211212211212212212211211112121111111111111111", "positions_angstrom": [[5.346, 7.885, 5.716], [6.791, 5.822, 6.117], [7.368, 9.962, 10.801], [0.037, 2.566, 6.932], [5.673, 5.422, 12.323], [3.437, 4.273, 8.351], [7.704, 7.002, 11.849], [1.665, 0.792, 5.964], [3.339, 9.787, 12.746], [7.686, 1.993, 10.621], [1.586, 2.216, 6.726], [7.23, 5.05, 10.061], [1.277, 9.616, 10.308], [2.336, 8.826, 7.462], [8.002, 0.638, 9.745], [1.575, 3.462, 9.958], [7.77, 0.373, 6.565], [4.191, 5.452, 6.092], [7.977, 4.178, 12.323], [1.474, 7.513, 7.939], [5.251, 2.022, 12.618], [8.383, 5.905, 6.386], [7.542, 0.557, 8.16], [5.347, 9.317, 7.912], [9.937, 8.491, 6.176], [5.214, 8.133, 9.027], [2.143, 9.734, 6.101], [10.063, 2.776, 11.53], [4.924, 9.417, 13.002], [3.97, 8.538, 9.959], [10.246, 9.787, 10.781], [5.153, 6.782, 8.112], [8.458, 3.424, 8.251], [3.024, 5.407, 13.967], [2.932, 2.97, 9.166], [2.539, 10.321, 14.041], [5.375, 6.476, 6.514], [9.368, 8.415, 10.526], [8.534, 5.994, 8.011], [2.627, 8.45, 12.087], [9.028, 3.075, 6.753], [8.388, 1.65, 13.168], [9.87, 4.896, 10.035], [8.937, 9.77, 6.266], [1.064, 4.808, 12.2], [9.098, 7.178, 5.639], [3.725, 9.862, 5.66], [1.899, 6.135, 7.159], [9.605, 0.399, 9.781], [8.52, 4.809, 9.122], [7.77, 8.277, 10.801], [2.922, 4.879, 6.92], [5.168, 9.394, 6.284], [10.449, 7.977, 7.63], [9.109, 0.225, 13.619], [0.84, 8.941, 5.397], [6.61, 7.879, 9.768], [2.719, 2.893, 12.903], [10.034, 10.21, 12.349], [1.96, 4.291, 13.483], [6.382, 10.398, 5.851], [2.355, 1.893, 8.112], [2.418, 8.448, 10.47], [3.941, 2.57, 10.349], [8.489, 2.683, 11.911], [8.192, 1.866, 6.056], [3.834, 2.074, 11.926], [2.261, 3.598, 6.128], [1.788, 7.266, 9.528], [8.988, 4.465, 5.902], [0.428, 4.018, 10.92], [7.106, 5.433, 11.647], [3.929, 2.314, 22.178], [6.799, 0.528, 18.985], [2.64, 4.067, 22.548], [5.811, 0.785, 17.231], [1.263, 4.066, 21.078], [0.141, 9.316, 20.782], [7.921, 5.809, 20.587], [7.915, 9.311, 20.587], [4.271, 8.551, 15.804], [3.925, 9.314, 22.179], [9.951, 2.44, 16.99], [5.394, 5.815, 20.78], [5.079, 7.564, 22.599], [6.212, 7.132, 14.933], [2.667, 9.314, 20.595], [6.054, 9.132, 14.625], [6.766, 5.835, 17.12], [0.266, 4.313, 16.722], [6.867, 4.017, 18.928], [7.885, 7.563, 22.54], [2.028, 1.59, 16.511], [5.291, 0.464, 15.298], [1.262, 7.567, 21.08], [9.283, 5.542, 16.495], [2.634, 0.564, 22.55], [2.581, 9.19, 18.566], [1.476, 7.508, 19.01], [3.931, 5.814, 22.176], [9.207, 7.672, 18.231], [6.514, 4.065, 21.073], [1.562, 0.618, 18.934], [10.326, 7.567, 22.603], [5.081, 4.064, 22.6], [2.637, 7.567, 22.551], [1.042, 3.833, 14.773], [1.534, 3.904, 18.539], [9.174, 9.314, 22.171], [2.671, 5.818, 20.594], [0.143, 2.316, 20.782], [5.39, 9.316, 20.783], [4.243, 5.785, 16.729], [9.176, 2.315, 22.172], [5.549, 4.09, 17.248], [0.269, 0.587, 16.822], [5.077, 0.565, 22.602], [2.811, 2.334, 18.379], [7.884, 0.567, 22.536], [10.324, 0.565, 22.6], [8.283, 5.841, 18.421], [7.074, 2.377, 16.99], [7.887, 4.067, 22.549], [6.672, 7.616, 18.939], [6.507, 0.566, 21.07], [7.918, 2.323, 20.588], [8.011, 9.214, 18.516], [0.146, 5.817, 20.787], [10.328, 4.063, 22.602], [4.043, 10.438, 17.901], [1.26, 0.566, 21.078], [9.175, 5.813, 22.174], [5.716, 4.051, 15.203], [9.249, 0.299, 18.152], [6.51, 7.566, 21.07], [4.486, 2.312, 17.212], [2.853, 5.816, 18.4], [6.734, 9.28, 16.839], [1.532, 9.392, 16.83], [2.669, 2.312, 20.596], [5.456, 7.444, 17.134], [5.391, 2.316, 20.782], [8.418, 2.456, 18.467], [9.426, 4.205, 18.664], [5.038, 5.532, 14.167], [1.542, 5.925, 16.87], [10.062, 0.405, 14.929], [1.593, 1.794, 14.35], [0.39, 7.411, 17.419], [2.713, 6.447, 15.525], [7.732, 5.912, 15.472], [7.834, 9.752, 13.902], [4.019, 4.157, 18.704], [6.152, 0.449, 12.112], [3.281, 0.536, 11.706], [5.76, 2.359, 14.342], [3.947, 7.622, 18.479], [3.275, 10.318, 15.836]]}, "structure_after_r2SCAN": {"cell_angstrom": [10.5, 10.5, 28.0], "elements": "O O O O O O O O Si O Si O O O Si O Si O O Si O Si O O Si Si Si O O O Si O O O Si O Si O O O Si O O O O O O O O Si Si Si Si O Si O O O O Si O O Si O Si O Si O O O Si Si Hf O O Hf Hf O O O O Hf O O O O O Hf O Hf O O O O Hf O O Hf O Hf O Hf O O O O O O Hf O O O O Hf Hf Hf O Hf O O Hf O O O Hf O Hf O O O Hf Hf O O Hf O Hf O O O Hf O Hf O Sc O O Li Li Li Li O O Li O Li O Sc", "tags": "00101010110110110010100000011110010101010110100010100010111100111010101121212222121221211112112121121212221122221211212211212212212211211112121111111111111111", "positions_angstrom": [[5.346, 7.885, 5.716], [6.791, 5.822, 6.117], [7.433, 9.921, 10.762], [0.037, 2.566, 6.932], [5.676, 5.355, 12.252], [3.437, 4.273, 8.351], [7.73, 6.951, 11.808], [1.665, 0.792, 5.964], [3.449, 9.659, 12.578], [7.717, 1.95, 10.606], [1.586, 2.216, 6.726], [7.221, 5.009, 10.042], [1.306, 9.574, 10.199], [2.336, 8.826, 7.462], [8.037, 0.614, 9.717], [1.58, 3.438, 9.952], [7.77, 0.373, 6.565], [4.191, 5.452, 6.092], [7.992, 4.118, 12.315], [1.474, 7.513, 7.939], [5.342, 1.865, 12.495], [8.383, 5.905, 6.386], [7.542, 0.557, 8.16], [5.347, 9.317, 7.912], [9.937, 8.491, 6.176], [5.214, 8.133, 9.027], [2.143, 9.734, 6.101], [10.069, 2.715, 11.493], [5.013, 9.196, 12.787], [3.957, 8.504, 9.931], [10.278, 9.74, 10.663], [5.153, 6.782, 8.112], [8.458, 3.424, 8.251], [3.095, 5.181, 13.867], [2.932, 2.97, 9.166], [2.698, 10.254, 13.871], [5.375, 6.476, 6.514], [9.396, 8.361, 10.45], [8.534, 5.994, 8.011], [2.603, 8.359, 12.024], [9.028, 3.075, 6.753], [8.44, 1.551, 13.151], [9.867, 4.879, 10.041], [8.937, 9.77, 6.266], [1.08, 4.712, 12.187], [9.098, 7.178, 5.639], [3.725, 9.862, 5.66], [1.899, 6.135, 7.159], [9.635, 0.358, 9.68], [8.52, 4.809, 9.122], [7.807, 8.233, 10.762], [2.922, 4.879, 6.92], [5.168, 9.394, 6.284], [10.449, 7.977, 7.63], [9.171, 0.087, 13.495], [0.84, 8.941, 5.397], [6.606, 7.867, 9.769], [2.786, 2.722, 12.733], [10.114, 10.183, 12.219], [2.033, 4.085, 13.366], [6.382, 10.398, 5.851], [2.355, 1.893, 8.112], [2.41, 8.388, 10.416], [3.998, 2.526, 10.267], [8.507, 2.615, 11.904], [8.192, 1.866, 6.056], [3.932, 1.939, 11.796], [2.261, 3.598, 6.128], [1.776, 7.198, 9.51], [8.988, 4.465, 5.902], [0.418, 3.97, 10.898], [7.119, 5.379, 11.622], [4.162, 1.933, 21.911], [7.017, 0.157, 18.727], [2.873, 3.686, 22.281], [6.034, 0.426, 16.982], [1.496, 3.685, 20.811], [0.374, 8.935, 20.514], [8.154, 5.428, 20.32], [8.148, 8.93, 20.32], [4.429, 8.211, 15.537], [4.159, 8.933, 21.911], [10.185, 2.086, 16.817], [5.627, 5.434, 20.513], [5.313, 7.183, 22.332], [6.403, 6.808, 14.747], [2.9, 8.933, 20.328], [6.19, 8.793, 14.365], [6.962, 5.468, 16.874], [0.449, 3.983, 16.548], [7.084, 3.634, 18.668], [8.118, 7.182, 22.272], [2.236, 1.268, 16.301], [5.477, 0.122, 15.068], [1.496, 7.186, 20.812], [9.459, 5.187, 16.252], [2.868, 0.183, 22.282], [2.8, 8.82, 18.305], [1.696, 7.146, 18.744], [4.164, 5.433, 21.909], [9.425, 7.324, 17.968], [6.748, 3.684, 20.806], [1.767, 0.242, 18.677], [10.559, 7.186, 22.336], [5.315, 3.684, 22.333], [2.87, 7.186, 22.284], [1.157, 3.501, 14.621], [1.75, 3.558, 18.344], [9.407, 8.933, 21.903], [2.904, 5.437, 20.327], [0.377, 1.935, 20.515], [5.623, 8.935, 20.516], [4.453, 5.448, 16.44], [9.409, 1.934, 21.904], [5.767, 3.724, 17.007], [0.477, 0.24, 16.627], [5.31, 0.184, 22.335], [3.029, 1.976, 18.132], [8.117, 0.186, 22.268], [10.557, 0.184, 22.332], [8.49, 5.497, 18.153], [7.303, 2.001, 16.72], [8.12, 3.686, 22.281], [6.896, 7.247, 18.672], [6.74, 0.185, 20.803], [8.151, 1.942, 20.32], [8.219, 8.85, 18.249], [0.38, 5.436, 20.52], [10.562, 3.682, 22.334], [4.257, 10.082, 17.66], [1.494, 0.185, 20.81], [9.409, 5.432, 21.906], [5.928, 3.713, 14.981], [9.464, -0.068, 17.938], [6.743, 7.185, 20.802], [4.712, 1.94, 16.984], [3.066, 5.462, 18.13], [6.929, 8.924, 16.573], [1.754, 9.041, 16.565], [2.902, 1.931, 20.329], [5.683, 7.095, 16.871], [5.624, 1.935, 20.515], [8.63, 2.095, 18.215], [9.626, 3.865, 18.426], [5.105, 5.234, 14.118], [1.735, 5.583, 16.635], [10.135, 0.131, 14.796], [1.804, 1.555, 14.188], [0.606, 7.094, 17.158], [2.829, 6.355, 15.314], [7.91, 5.466, 15.19], [7.923, 9.559, 13.671], [4.231, 3.81, 18.426], [6.156, 0.269, 11.987], [3.423, 0.392, 11.519], [6.043, 2.034, 14.171], [4.161, 7.263, 18.207], [3.474, 10.025, 15.627]]}, "run_times": ["melt and quench of 2 cells with the learned potential PET-MAD, 64 runs (158 atoms): 2,094 to 6,253 s each on 4 vCPUs (AMD EPYC, Intel Xeon).", "r²SCAN relaxation, 127 runs (158 atoms): 86 to 1,004 s each on 16 vCPUs (AMD EPYC, Intel Xeon).", "HSE06 single point, 4 runs (158 atoms): 359 to 595 s each on 16 vCPUs (AMD EPYC, Intel Xeon)."]}